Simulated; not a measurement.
{"formula": "CaBi", "space_group": "P4/mmm", "property": "electric field gradients and quadrupole couplings", "method": {"name": "r²SCAN+rVV10", "program": "dft", "known_error": "In our tests on 74 crystals, 83 quadrupole couplings of various elements lay typically 10% from the measured ones, and within 25% four times in five, though small ones can be far off."}, "notes": ["The gradients are for atoms at rest. Vzz is the tensor's principal value of largest size. A coupling is the size of eQVzz/h, for the isotope's tabulated quadrupole moment Q (Stone, IAEA, INDC(NDS)-0833, 2021, and for Bi arXiv:2503.19488). The gradients are calculated with harder PAW data than usual, which can change the gradients at elements other than Bi by about a tenth.", "Spin–orbit coupling is left out, which can move the gradients at and beside Bi. In our tests it moved some heavy elements' by next to nothing, and Bi's in Bi₂Se₃ by over half."], "caution": "Some of these results are doubtful; see the notes after them.", "structure": {"cell": {"a": 3.736, "c": 4.322}, "sites": [["Ca", "1a", 0, 0, 0], ["Bi", "1d", 0.5, 0.5, 0.5]], "relaxed_in": "r²SCAN+rVV10", "starting_structure": "a calculated one from the Alexandria database"}, "values": {"sites": {"Ca": {"Vzz_1e21_V_per_m2": -0.77, "asymmetry": 0.03, "isotope": "43Ca", "quadrupole_coupling_size_MHz": 0.759, "highest_NQR_line_MHz": 0.163}, "Bi": {"Vzz_1e21_V_per_m2": -54.3, "asymmetry": 0.04, "Vzz_axis": "along c", "isotope": "209Bi", "quadrupole_coupling_size_MHz": 554, "highest_NQR_line_MHz": 92.3}}}, "ground_state": {"method": "r²SCAN+rVV10", "program": "dft", "energy_above_hull_meV_per_atom": 74, "magnetic_order": "none"}, "notes_on_the_results": {"notes": ["By Löwdin's projections, Bi's p orbital along the axis of Vzz holds 1.43 electrons, and the two across it 1.19 each on average. These counts move charge from anions to cations, so they compare only between sites with like neighbours, and to about 0.03 electron. In our tests such counts followed large changes of a gradient, but not always those of about 10%.", "At Ca, a coarser mesh of k-points may change the gradient by up to a quarter, or by 0.04 × 10²¹ V/m² where it is small.", "The remaining notes are on the crystal's structure and ground state.", "The crystal's relaxation began in space group Pmmm with 2 atoms in the primitive cell, and ended within 0.03 Å of the higher symmetry of space group P4/mmm.", "Another structure of this formula, one built by analogy with a form of CaAs, in space group P6_3/mmc, lies 73 meV per atom below the crystal."]}, "run_times": {"this_property": ["r²SCAN+rVV10 single point with electric field gradients (2 atoms, 15,876 k-points, 800 eV cutoff): 37 s on 16 vCPUs (Intel Xeon).", "r²SCAN+rVV10 single point with electric field gradients (2 atoms, 6,292 k-points, 800 eV cutoff): 2.1 min on 4 vCPUs (Intel Xeon).", "r²SCAN+rVV10 single point (2 atoms, 3,432 k-points): 28 s on 4 vCPUs (Intel Xeon).", "Together these used 20 vCPU-minutes."]}}